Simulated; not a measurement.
{"material": "amorphous SiO₂/largely crystalline HfO₂ with an oxide layer of 50% Ca and 50% Pr", "family": "dipole layers between amorphous silica and largely crystalline hafnia", "design": {"dopant": "Pr", "codopant": "Ca", "share": 50}, "added_cations_1e14_per_cm2": {"Ca": 3.63, "Pr": 3.63}, "method": "Learned potentials made this structure. NEP89 quenched the two films, and PET-MAD relaxed them, and then, with every mass set to 25 u, melted the middle of the stack at 5000 K, held it at 3200 K for 4.5 ps, cooled it to 1400 K in 9 ps and then to 100 K, and relaxed it. r²SCAN in our DFT code at 500 eV (PAW, Γ point, dipole correction) then relaxed it for up to 12 steps, towards 0.12 eV/Å. Atoms tagged 0 stayed where the potentials put them, and those tagged 2 moved as one body. The undoped stacks' and crystalline oxides' values were calculated beforehand in our DFT code, with the same PAW files. A threshold shift is the vacuum step of a blank, which is the same stack with a layer of HfO₂, less this stack's. The learned potential is poor for open 4f shells, so it melted La in place of Pr, and only the DFT relaxation tells the two apart. There Pr is trivalent, with its 4f electrons held in the core, so their levels are left out of the gap.", "check_against_measurements": "This method missed its check: for six elements, differences between mean shifts were 0.32 V off, where 0.25 was allowed and predicting no change gives 0.44. That supports a large change's direction, and not its size. The other quantities are unchecked. No measured shift was compared for Ca. No measured shift was compared for Pr.", "limits": "There is no silicon channel, gate metal or fixed charge, and the layer was put at the interface by hand. The potentials have no explicit long-range electrostatics. PET-MAD's energies favour large dipoles more than r²SCAN's do, so it probably exaggerates differences between layers. The slab's free faces can set its gap. The melt's height is fixed by an assumed volume for each oxide, which the added thickness mostly repeats.", "note": "This is one small glass. Its step scatters from glass to glass by 0.6 to 1.2 V, depending on the layer, so only the mean of many is a prediction. A state's shares are as our DFT code divides it among the atoms, and another division would give other shares.", "caution": "Some of these results are doubtful; see the notes after them.", "zero_of_the_shifts": "The blank only adds HfO₂ to HfO₂, which should shift nothing, yet its vacuum step lies 0.26 ± 0.05 V from that of the stack with no layer, for an unknown cause. So the zero of these shifts is unsure by about that much, and those from the blank were mostly more negative than the measured ones.", "threshold_shift_of_all_cells_V": {"mean": -0.807, "standard_error": 0.086, "cells": 125, "mean_from_the_stack_with_no_layer": -0.549}, "r2SCAN": {"vacuum_step_hafnia_less_silica_eV": -1.382, "slab_gap_eV": 3.817, "highest_filled_state_shares": {"Si": 0.03, "O": 0.94, "Hf": 0.01, "Pr": 0.01, "Ca": 0.01}, "lowest_empty_state_shares": {"Si": 0.0, "O": 0.4, "Hf": 0.59, "Pr": 0.01, "Ca": 0.0}, "threshold_shift_V": -0.245, "largest_force_left_eV_per_angstrom": 0.102, "dopants": {"Ca": {"effective_coordination_number": 4.93, "oxygen_bond_angstrom": 2.395, "share_of_its_oxygens_on_Si": 0.82, "share_of_its_oxygens_on_Hf": 0.24}, "Pr": {"effective_coordination_number": 5.75, "oxygen_bond_angstrom": 2.431, "share_of_its_oxygens_on_Si": 0.36, "share_of_its_oxygens_on_Hf": 0.68}}, "Si_O_Si_bridges": 42, "oxygens_on_one_Si": 12, "O_O_bonds": 0}, "structure_from_the_learned_potentials": {"cell_angstrom": [10.5, 10.5, 29.0], "elements": "Si Si O O Si O O Si O Si Si Si O O O O Si Si O O O O Si O O O O O Si O Si O O O O O Si O Si O Si O O O O O O O O O Si O Si Si Si Si O Si O O O O O Si Si O O O O O O Si O O O O O O Hf O O O O O Hf O O Hf O Hf O O Hf O O O Hf Hf O Hf Hf O O Hf O O O O Hf Hf O Hf Hf Hf O O O O Hf O O O O O O O Hf O Hf Hf O O Hf O O O O Hf Hf Hf O Hf O O O O Pr Pr Ca Ca O Ca O O Ca O O O Pr O Pr O", "tags": "100111101110010111010010101001011010100111000111111010001110000100111010112212212112222221111121121222211212222121211112221111112122212121211122111111111111111111", "positions_angstrom": [[5.737, 5.27, 15.101], [10.06, 7.42, 6.29], [2.42, 7.739, 7.428], [3.209, 8.105, 9.807], [8.362, 2.283, 11.438], [0.735, 3.442, 9.5], [6.393, 5.599, 10.108], [6.4, 3.985, 6.836], [5.463, 10.142, 10.534], [2.213, 1.099, 12.081], [6.506, 10.319, 14.621], [7.18, 6.887, 5.984], [9.618, 8.591, 7.342], [3.795, 0.666, 12.437], [2.889, 2.609, 8.352], [0.793, 9.225, 9.743], [0.592, 3.163, 11.086], [7.692, 4.813, 9.544], [6.654, 5.325, 5.894], [4.388, 4.52, 14.587], [2.307, 5.9, 5.633], [6.117, 7.909, 5.253], [5.184, 4.971, 11.052], [0.992, 3.598, 6.826], [4.131, 4.316, 9.987], [8.722, 7.001, 5.424], [9.621, 6.85, 12.192], [6.251, 1.048, 8.4], [8.091, 9.01, 7.706], [5.805, 3.933, 12.04], [3.432, 8.661, 8.278], [2.082, 0.779, 10.506], [1.314, 0.283, 13.104], [0.709, 1.144, 8.274], [8.103, 3.585, 10.499], [4.889, 4.062, 7.406], [10.076, 6.058, 10.856], [2.571, 5.163, 8.107], [4.986, 8.916, 5.878], [1.672, 8.204, 12.08], [1.529, 0.067, 9.182], [6.498, 10.462, 17.587], [0.806, 8.001, 5.386], [0.138, 6.085, 7.051], [6.625, 2.439, 6.255], [5.863, 6.651, 14.164], [7.632, 1.036, 10.726], [8.053, 2.537, 12.961], [9.983, 2.004, 11.288], [8.975, 5.814, 9.703], [4.585, 7.095, 13.217], [2.778, 10.134, 8.271], [1.702, 8.04, 10.491], [1.266, 2.675, 8.161], [3.678, 4.028, 8.472], [6.469, 0.862, 6.775], [4.426, 6.181, 11.881], [5.036, 10.125, 12.093], [7.99, 9.71, 14.819], [7.447, 4.266, 8.036], [7.717, 10.283, 6.719], [4.834, 8.659, 7.484], [3.55, 8.438, 5.191], [6.755, 0.193, 9.698], [1.484, 5.181, 6.881], [7.299, 7.582, 7.469], [1.878, 2.735, 12.022], [7.725, 9.478, 9.209], [0.085, 2.614, 17.205], [5.354, 0.035, 5.85], [4.675, 8.648, 12.637], [2.321, 7.546, 5.814], [5.22, 2.647, 17.827], [7.037, 4.362, 14.928], [3.683, 4.384, 23.758], [6.129, 7.878, 23.805], [10.241, 1.072, 19.393], [6.448, 6.127, 21.993], [7.565, 0.879, 22.273], [3.25, 6.042, 18.333], [3.728, 6.123, 21.797], [0.943, 5.699, 17.299], [2.52, 7.663, 20.186], [8.982, 9.626, 21.796], [7.566, 4.378, 22.279], [8.936, 7.879, 23.754], [3.682, 0.879, 23.748], [2.317, 7.876, 22.275], [6.124, 0.874, 23.798], [9.903, 4.484, 16.865], [2.615, 2.558, 18.191], [8.854, 9.433, 18.098], [9.768, 9.501, 19.801], [5.059, 9.806, 15.218], [8.93, 0.881, 23.75], [4.911, 0.599, 19.72], [1.424, 5.918, 19.322], [10.23, 6.126, 23.382], [7.788, 0.75, 20.171], [2.317, 4.378, 22.279], [4.982, 9.624, 23.377], [6.447, 2.629, 21.991], [1.202, 9.627, 21.995], [6.463, 4.304, 18.235], [10.147, 4.885, 14.944], [6.127, 4.374, 23.809], [8.477, 5.733, 17.607], [8.976, 2.632, 21.797], [4.979, 6.125, 23.385], [2.314, 0.878, 22.277], [3.727, 2.634, 21.798], [8.488, 6.239, 19.564], [7.568, 7.876, 22.278], [3.962, 2.467, 19.654], [1.198, 6.126, 21.988], [1.134, 9.506, 18.872], [4.958, 8.428, 19.502], [7.832, 8.163, 20.174], [9.212, 2.831, 19.646], [8.934, 4.384, 23.755], [3.73, 9.624, 21.792], [1.197, 2.627, 21.988], [2.435, 0.917, 20.173], [0.38, 0.01, 16.478], [2.353, 4.422, 20.242], [10.263, 7.363, 19.42], [1.29, 0.996, 17.984], [6.25, 0.164, 13.016], [10.229, 9.626, 23.384], [4.523, 6.373, 19.772], [0.879, 7.874, 23.805], [0.873, 0.878, 23.806], [4.979, 2.627, 23.384], [4.987, 4.272, 19.707], [0.877, 4.374, 23.805], [7.738, 4.3, 20.147], [3.686, 7.877, 23.747], [3.236, 9.601, 19.57], [10.228, 2.627, 23.382], [6.523, 9.842, 19.4], [5.485, 5.317, 16.731], [4.791, 0.867, 16.693], [6.453, 9.625, 21.985], [8.976, 6.129, 21.796], [3.223, 10.375, 17.64], [3.714, 2.001, 15.541], [0.044, 8.247, 16.871], [3.27, 4.093, 16.557], [8.422, 4.726, 13.336], [2.762, 9.395, 14.274], [10.189, 4.573, 19.386], [10.122, 9.218, 13.017], [6.546, 1.3, 15.374], [3.274, 7.136, 14.153], [5.662, 2.665, 13.756], [0.647, 8.094, 14.688], [6.431, 6.22, 19.092], [8.126, 3.032, 17.931], [1.23, 6.204, 13.593], [0.062, 4.626, 11.65], [8.567, 0.883, 16.635], [0.922, 6.638, 10.17]]}, "structure_after_r2SCAN": {"cell_angstrom": [10.5, 10.5, 29.0], "elements": "Si Si O O Si O O Si O Si Si Si O O O O Si Si O O O O Si O O O O O Si O Si O O O O O Si O Si O Si O O O O O O O O O Si O Si Si Si Si O Si O O O O O Si Si O O O O O O Si O O O O O O Hf O O O O O Hf O O Hf O Hf O O Hf O O O Hf Hf O Hf Hf O O Hf O O O O Hf Hf O Hf Hf Hf O O O O Hf O O O O O O O Hf O Hf Hf O O Hf O O O O Hf Hf Hf O Hf O O O O Pr Pr Ca Ca O Ca O O Ca O O O Pr O Pr O", "tags": "100111101110010111010010101001011010100111000111111010001110000100111010112212212112222221111121121222211212222121211112221111112122212121211122111111111111111111", "positions_angstrom": [[5.674, 5.399, 14.977], [10.06, 7.42, 6.29], [2.42, 7.739, 7.428], [3.198, 8.118, 9.804], [8.341, 2.33, 11.416], [0.719, 3.458, 9.48], [6.372, 5.682, 10.019], [6.4, 3.985, 6.836], [5.449, 10.17, 10.501], [2.232, 1.171, 12.057], [6.532, 10.421, 14.547], [7.18, 6.887, 5.984], [9.618, 8.591, 7.342], [3.837, 0.818, 12.376], [2.889, 2.609, 8.352], [0.773, 9.244, 9.704], [0.572, 3.219, 11.07], [7.677, 4.866, 9.517], [6.654, 5.325, 5.894], [4.343, 4.631, 14.45], [2.307, 5.9, 5.633], [6.117, 7.909, 5.253], [5.189, 5.087, 11.01], [0.992, 3.598, 6.826], [4.168, 4.304, 9.988], [8.722, 7.001, 5.424], [9.571, 6.918, 12.099], [6.251, 1.048, 8.4], [8.091, 9.01, 7.706], [5.899, 4.189, 12.083], [3.432, 8.661, 8.278], [2.076, 0.79, 10.5], [1.356, 0.367, 13.104], [0.709, 1.144, 8.274], [8.076, 3.656, 10.505], [4.889, 4.062, 7.406], [10.058, 6.108, 10.791], [2.571, 5.163, 8.107], [4.986, 8.916, 5.878], [1.617, 8.265, 12.043], [1.532, 0.076, 9.177], [6.514, 10.628, 17.439], [0.806, 8.001, 5.386], [0.138, 6.085, 7.051], [6.625, 2.439, 6.255], [5.812, 6.763, 14.022], [7.647, 1.077, 10.68], [7.984, 2.582, 12.926], [9.962, 2.065, 11.293], [8.967, 5.852, 9.634], [4.488, 7.178, 13.126], [2.778, 10.134, 8.271], [1.678, 8.072, 10.464], [1.266, 2.675, 8.161], [3.678, 4.028, 8.472], [6.469, 0.862, 6.775], [4.361, 6.29, 11.767], [5.006, 10.193, 12.056], [8.036, 9.842, 14.746], [7.447, 4.266, 8.036], [7.717, 10.283, 6.719], [4.834, 8.659, 7.484], [3.55, 8.438, 5.191], [6.757, 0.202, 9.692], [1.484, 5.181, 6.881], [7.299, 7.582, 7.469], [1.875, 2.796, 11.972], [7.716, 9.476, 9.206], [0.092, 2.746, 16.977], [5.354, 0.035, 5.85], [4.542, 8.748, 12.597], [2.321, 7.546, 5.814], [5.222, 2.827, 17.664], [6.986, 4.49, 14.911], [3.686, 4.547, 23.58], [6.131, 8.042, 23.627], [10.215, 1.238, 19.176], [6.451, 6.29, 21.815], [7.568, 1.042, 22.095], [3.2, 6.202, 18.138], [3.73, 6.287, 21.619], [0.906, 5.796, 17.101], [2.511, 7.811, 20.006], [8.985, 9.789, 21.618], [7.568, 4.541, 22.101], [8.939, 8.042, 23.576], [3.685, 1.043, 23.57], [2.32, 8.039, 22.097], [6.126, 1.037, 23.62], [9.84, 4.59, 16.664], [2.622, 2.685, 18.004], [8.81, 9.601, 17.953], [9.752, 9.698, 19.638], [5.089, 9.914, 15.15], [8.933, 1.044, 23.572], [4.891, 0.759, 19.498], [1.384, 6.06, 19.136], [10.233, 6.29, 23.204], [7.79, 0.901, 19.999], [2.32, 4.541, 22.101], [4.984, 9.788, 23.199], [6.45, 2.792, 21.813], [1.205, 9.79, 21.817], [6.459, 4.483, 18.026], [10.033, 5.005, 14.766], [6.13, 4.537, 23.631], [8.451, 5.872, 17.451], [8.978, 2.795, 21.619], [4.982, 6.288, 23.207], [2.316, 1.042, 22.1], [3.729, 2.798, 21.621], [8.45, 6.397, 19.396], [7.571, 8.039, 22.101], [3.956, 2.639, 19.473], [1.2, 6.289, 21.81], [1.102, 9.656, 18.699], [4.94, 8.59, 19.311], [7.825, 8.323, 20.009], [9.19, 2.988, 19.48], [8.937, 4.547, 23.577], [3.732, 9.787, 21.615], [1.199, 2.79, 21.81], [2.425, 1.07, 19.995], [0.364, 0.126, 16.299], [2.352, 4.588, 20.058], [10.237, 7.502, 19.214], [1.279, 1.134, 17.771], [6.272, 0.17, 12.932], [10.232, 9.789, 23.206], [4.49, 6.532, 19.578], [0.881, 8.038, 23.627], [0.876, 1.042, 23.628], [4.982, 2.79, 23.206], [4.962, 4.456, 19.507], [0.88, 4.538, 23.627], [7.712, 4.45, 19.965], [3.689, 8.041, 23.569], [3.215, 9.754, 19.379], [10.23, 2.79, 23.204], [6.51, 9.984, 19.231], [5.379, 5.513, 16.595], [4.789, 1.025, 16.568], [6.456, 9.788, 21.807], [8.979, 6.292, 21.618], [3.186, 10.494, 17.443], [3.748, 2.124, 15.372], [-0.064, 8.37, 16.774], [3.244, 4.301, 16.448], [8.213, 4.819, 13.166], [2.712, 9.45, 14.305], [10.179, 4.71, 19.231], [10.061, 9.402, 13.018], [6.555, 1.427, 15.238], [3.202, 7.174, 14.093], [5.521, 2.746, 13.684], [0.566, 8.21, 14.609], [6.413, 6.392, 18.915], [8.144, 3.191, 17.735], [1.098, 6.328, 13.507], [0.051, 4.691, 11.603], [8.584, 1.03, 16.511], [0.919, 6.665, 10.121]]}, "notes_on_the_results": {"known_limit": "Where our DFT code holds a lanthanide's 4f shell in the core, it uses pslibrary's PAW files with an added f projector. That projector was set by agreement with VASP, so a repeat in VASP isn't wholly independent. "}, "run_times": ["melt and quench of 2 cells with the learned potential PET-MAD, 64 runs (162 atoms): 2,072 to 5,404 s each on 4 vCPUs (AMD EPYC, Intel Xeon).", "r²SCAN relaxation in our DFT code, 126 runs (162 atoms): 146 to 1,388 s each on 16 vCPUs (AMD EPYC, Intel Xeon).", "HSE06 single point in our DFT code, 4 runs (162 atoms): 453 to 1,267 s each on 16 vCPUs (AMD EPYC, Intel Xeon)."]}